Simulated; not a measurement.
{"property": "adsorption energy", "adsorbate": "C4F6", "adsorbate_name": "hexafluorobutadiene", "adsorbate_formula": "C4F6", "surface": "Ru(0001), with a full layer of H in fcc hollows", "series": ["Adsorption of the fluorocarbons on Ru(0001), with a full layer of H in fcc hollows, changing the carbon frame", "Adsorption of C4F6 on Ru(0001), changing how the surface is ended"], "definition": "The energy of the slab with one adsorbate, less those of the relaxed clean slab and the free adsorbate, so that a negative one means binding. It has no zero-point, thermal or spin–orbit term.", "method": "Plane-wave PAW DFT, with a dipole correction and Gaussian smearing of 0.2 eV, extrapolated to none. r²SCAN+rVV10 relaxed the slabs at a cutoff of 570 eV with a shifted 2×2 mesh, and their energies are single points with a shifted 3×3 mesh. rev-vdW-DF2 and vdW-DF2 each relaxed the lowest structure and its references again, with no search of its own (so a looser form may be lower in it) and with the slab scaled to its own lattice, at 510 eV (570 for vdW-DF2). The free adsorbate is in a box, at Γ with 0.01 eV of smearing, relaxed from a conformer that the learned potential OrbMol chose. The DFT code's cutoffs are the middle of a smooth edge, and its single points have its search for lower electronic states. The slab's runs have no spin.", "slab": "The slab was cut from the bulk crystal, with 4 atomic layers. The lowest 2 are held at the bulk's places. Its cell has 64 Ru and 16 H, and one adsorbate on one side, which is 0.99 per nm².", "search": "The learned potential PET-MAD with D3 and another learned potential proposed poses from 240 starts and 64 further moves. DFT took a few steps in 12 trials, and went on to relax 6. The search was for the whole molecule, and didn't look for its reactions, whose products may lie much lower. Starts were put in contact, so a barrier may lie between the gas and a structure here.", "known_errors": "This sort of face wasn't checked against measurements. On others r²SCAN+rVV10 mostly bound small adsorbates too strongly, with mean errors of 23% for atoms, radicals and CO on bare metals, 31% for other molecules there and 41% on bare conducting compounds. Against the RPA on its own structures, on Cu, Ru, Mo and TiN, r²SCAN+rVV10 bound molecules more strongly by 0.42 eV on average (44%, in 38 cases), and atoms and radicals by 0.45 eV (12%, in 17). rev-vdW-DF2 did so by 21% and 13%. In 70 random cases, two searches that were at least as thorough as this one differed by over 0.05 eV in five (by up to 1.2 eV, or about 50%), and in a sixth only one of them found a minimum with the molecule whole. So a lower structure is missed in a few per cent or more. In 25 cases, 1.3 to 2 times the area moved the energy by 0.02 eV on average (1%), and 0.19 at most. On ten metallic faces two more held layers moved CO's and O's energies by 0.06 eV on average (2%), and by 0.13 at most.", "adsorption_energy_eV": {"r²SCAN+rVV10": -0.6, "rev-vdW-DF2": -0.43, "vdW-DF2": -0.42}, "agreement": "The 3 functionals agree on the sign. They span 0.18 eV, or 30% of r²SCAN+rVV10's value.", "lower_product_from_another_start": {"about": "So in r²SCAN+rVV10 the whole adsorbate is at best metastable. The barrier to this wasn't calculated and may be high, and other products may lie lower.", "binding": "It has become C4HF6 (with H from the slab, bonded to the surface's Ru). Within the adsorbate 1 C–F bond opened and 1 C–F bond formed. Within the slab 3 Ru–H bonds opened.", "energy_from_the_same_zero_eV": {"r²SCAN+rVV10": -1.79, "rev-vdW-DF2": -1.44, "vdW-DF2": -1.26}}, "log10_of_the_desorption_rate_per_s": {"about": "Only an estimate, which takes the binding energy for the barrier. Its prefactor of 1e16 per second is assumed, and could be off by two or three powers of ten. Each 0.1 eV of error in the energy is about another, and r²SCAN+rVV10 mostly binds too strongly, so the true rate is probably higher, and may lie outside the range. A reaction may come first.", "150 °C": {"r²SCAN+rVV10": 9, "range_over_the_functionals": [9, 11]}, "300 °C": {"r²SCAN+rVV10": 11, "range_over_the_functionals": [11, 12]}}, "in_r²SCAN+rVV10": {"geometry": {"about": "A bond here is a distance within 0.4 Å of the sum of two covalent radii, or 0.3 Å with H.", "binding": "No atom of it is within bonding distance of the surface, and it has no ordinary hydrogen bond.", "pair_that_comes_nearest_to_a_bond_ang": {"adsorbate C to surface Ru": 3.62}, "height_of_its_lowest_F_over_the_outermost_Ru_ang": 3.6, "largest_move_in_the_slab_but_for_H_ang": {"Ru": 0.0}, "shortest_distance_to_its_periodic_images_ang": 4.93}, "parts_of_the_energy_eV": {"straining_the_slab": 0.0, "straining_the_adsorbate": 0.06, "between_its_periodic_images_without_the_slab": 0.0, "joining_the_two_in_those_shapes": -0.66}, "rVV10's_term_within_the_whole_eV": -0.48, "bader_charges_e": {"net_on_the_adsorbate's_atoms": -0.02}, "dipole_of_the_free_adsorbate_debye": 1.0, "work_function_clean_and_covered_eV": [5.08, 4.83], "d_band_centre_of_the_clean_site_from_the_fermi_level_eV": {"Ru": -1.82}, "other_relaxed_structures": [{"binding": "No atom of it is within bonding distance of the surface, and it has no ordinary hydrogen bond.", "energy_from_the_same_zero_eV": -0.53}, {"binding": "2 of its C are each bonded to 1 Ru of the surface.", "closest_bonds": ["adsorbate C (which had bonds to 1 C and 2 F) to surface Ru (which had 3 H among its neighbours), 2.07 Å", "adsorbate C (which had bonds to 2 C and 1 F) to surface Ru (which had 3 H among its neighbours), 2.24 Å"], "energy_from_the_same_zero_eV": 0.05}], "structure": {"about": "In Å, from the slab's nearest atom, with z along the outward normal.", "cell_ang": [[10.788, 0.0, 0.0], [-5.394, 9.343, 0.0], [0.0, 0.0, 28.0]], "adsorbate": ["F -0.20 -0.72 2.60", "C -1.35 -0.09 2.59", "F -2.37 -0.91 2.58", "C -1.43 1.25 2.60", "F -0.28 1.94 2.61", "C -2.63 2.04 2.60", "F -3.78 1.36 2.58", "C -2.71 3.38 2.59", "F -3.86 4.01 2.59", "F -1.69 4.20 2.62"], "nearest_atoms_of_the_slab": ["H 0.00 0.00 0.00", "H -2.71 0.00 0.00", "H -4.06 2.34 0.00", "H -1.35 2.34 -0.01", "H -2.71 4.68 0.00", "H -5.40 4.67 0.01", "H 1.34 2.33 0.01", "H -1.36 -2.33 0.01", "H -0.01 4.67 0.01", "H -5.40 0.00 0.01", "H -4.05 -2.34 0.01", "H 1.34 -2.34 0.01", "Ru -2.71 3.11 -1.02", "Ru -1.36 0.78 -1.03", "Ru -4.06 0.78 -1.03", "Ru -2.71 -1.56 -1.03", "Ru -0.01 -1.56 -1.03", "Ru -0.01 3.12 -1.02", "H -1.36 7.01 0.01", "Ru -1.36 5.45 -1.02", "Ru -4.06 5.45 -1.02"]}}, "as_the_other_functionals_relaxed_it": {"rev-vdW-DF2": {"lattice_longer_by_percent": 0.5, "distance_from_its_C_to_Ru_ang": 3.77}, "vdW-DF2": {"lattice_longer_by_percent": 3.6, "distance_from_its_C_to_Ru_ang": 3.88}}, "orbital_levels_from_the_vacuum_eV": {"about": "An empty level within 1.2 eV of the vacuum is left out.", "r²SCAN+rVV10": {"free_adsorbate": {"highest_filled": -6.39, "lowest_empty": -1.8}}}, "runs_below": "They are those on the slab with its adsorbate, and any that ran out of memory. The references' had like inputs, and are left out with their warnings. The first steps were stopped after six on purpose, which the DFT code can call a failure.", "run_times": ["relaxations with a learned potential, and not DFT (90 atoms): 34 s on one shared H100.", "search for poses with the learned potential PET-MAD-S 1.6.0 and D3 (90 atoms): 1,100 s on 16 vCPUs (Intel Xeon).", "r²SCAN+rVV10 first steps from several poses in the DFT code, 4 runs (90 atoms): 773 to 2,384 s each on 8 vCPUs (AMD EPYC, Intel Xeon).", "r²SCAN+rVV10 relaxation, 3 runs (90 atoms): 135 to 278 s each on 8 vCPUs (AMD EPYC, Intel Xeon).", "r²SCAN+rVV10 single point, 5 runs (90 atoms): 349 to 1,243 s each on 8 vCPUs (AMD EPYC, Intel Xeon).", "rev-vdW-DF2 relaxation, 2 runs (90 atoms): 236 to 892 s each on 8 vCPUs (Intel Xeon).", "rev-vdW-DF2 single point, 2 runs (90 atoms): 134 to 167 s each on 8 vCPUs (Intel Xeon).", "vdW-DF2 relaxation, 2 runs (90 atoms): 577 to 805 s each on 8 vCPUs (Intel Xeon).", "vdW-DF2 single point, 2 runs (90 atoms): 134 to 143 s each on 8 vCPUs (AMD EPYC, Intel Xeon)."]}